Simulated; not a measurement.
{"formula": "MgV2O2F6", "space_group": "P1", "property": "band gap", "method": {"name": "HSE06, without phonons or spin–orbit coupling", "program": "dft", "known_error": "In our tests on seven magnetic oxides of Ti or V, HSE06's gap was 0.9 to 2.2 eV wider than the measured one."}, "notes": ["The least direct gap is taken within one spin.", "HSE06's band edges were sought on its k-mesh, at points where the ground state's bands lie at or near their edges, and where its own levels pointed to a narrower gap. So a place that symmetry doesn't fix is usually taken from those bands, and is only rough.", "Excitations within a partly filled d shell can absorb light far below this gap.", "Coordinates of k are in the reciprocal axes of the conventional cell.", "The remaining notes are on the crystal's structure and ground state.", "r²SCAN+U can choose the wrong magnetic order, or give one to a crystal that really has none.", "A U can give moments to a compound with one d electron that really has none, as it does the metal SrVO₃, and VO₂, whose ions really pair."], "caution": "The crystal's structure or ground state is in some doubt; see the notes after the results.", "structure": {"cell": {"a": 5.279, "b": 5.279, "c": 5.955, "alpha": 90.31, "beta": 64.75, "gamma": 88.13}, "sites": [["Mg", "1a", 0, 0, 0], ["V", "1a", 0.4322, 0.2797, 0.5536], ["V", "1a", 0.9186, 0.7265, 0.5587], ["O", "1a", 0.2083, 0.4686, 0.5047], ["O", "1a", 0.6855, 0.539, 0.5432], ["F", "1a", 0.1111, 0.8315, 0.2264], ["F", "1a", 0.218, 0.9677, 0.6163], ["F", "1a", 0.2441, 0.2865, 0.9076], ["F", "1a", 0.6629, 0.1695, 0.2228], ["F", "1a", 0.7104, 0.0454, 0.6263], ["F", "1a", 0.826, 0.7271, 0.9045]], "relaxed_in": "r²SCAN+U (U = 1 eV on V)", "starting_structure": "a calculated one from the Materials Project"}, "values": {"band_gap_eV": 2.84, "gap_type": "indirect, but nearly direct", "valence_top_at": "zone-boundary point k = (0, 0.5, 0)", "conduction_bottom_at": "near k = (0, −0.21, 0.06)", "least_direct_gap_eV": 2.87, "least_direct_gap_at": "near k = (−0.02, 0.22, 0.48)", "sizes_of_the_largest_moments_within_atomic_spheres_μB": {"V": 0.76, "O": 0.12}}, "ground_state": {"method": "r²SCAN+U", "program": "dft", "energy_above_hull_meV_per_atom": 63, "band_gap_eV": 1.2, "magnetic_order": "ferromagnetic", "kind_of_order_is_decided_in_this_method": false}, "notes_on_the_results": {"notes": ["Both edges belong to the majority spin.", "The remaining notes are on the crystal's structure and ground state.", "The magnetic order is undecided, since the lowest states are too close to rank with confidence."]}, "run_times": {"this_property": ["HSE06 single point with band energies (11 atoms, 48 k-points, bands at 9 k-points, spin-polarised): 44 s on 16 vCPUs (AMD EPYC)."]}}